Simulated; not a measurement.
{"formula": "MgIn5Se8", "space_group": "F-43m", "property": "orbital make-up of the electronic states", "method": {"name": "r²SCAN+rVV10, with Löwdin's projections of the states", "program": "our DFT code", "known_error": "In our tests on 61 crystals, our DFT code and VASP agreed within 0.05 eV on a centre and 1 point on a share nine times in ten, but another choice of orbitals often changes a share by 10 to 60% of itself, and typically moves a centre by 0.1 eV, or by 0.3 for an early metal's d and 0.7 for a metal's p."}, "notes": ["Our DFT code projects the states on free atoms' orbitals, made orthogonal by Löwdin's method, and our own script averages over energy, so counts and shares are approximate.", "A shell's centre is the mean energy of the middle 80% of its filled states, over all its element's atoms, and its marks are the means around their 10% and 90% points. Its count includes its share of the bonds, so a formally empty shell has one too.", "Energies are from the Fermi level, and states are counted down to −17 eV. A shell may have gaps between its marks, so its centre is a mean and needn't be a level. Weight in a distant band can pull a mark far out, and the centre too.", "Densities of states are of both spins, and are converged to about 5%, except beside narrow peaks and in dips. Those at the Fermi level are averaged over about 0.1 eV, so beside a steep edge they take in its tail.", "The rest of the states lies in shells that aren't named, such as most elements' outer s, or in no orbital, as between the atoms. Most metals' empty p shells aren't projected on, so their neighbours' counts and shares take in part of that weight.", "These states are calculated without spin–orbit coupling, which would split In 5p and Se 4p."], "structure": {"cell": {"a": 11.39}, "sites": [["Mg", "4a", 0, 0, 0], ["In", "4c", 0.25, 0.25, 0.25], ["In", "16e", 0.6275, 0.6275, 0.6275], ["Se", "16e", 0.3836, 0.3836, 0.3836], ["Se", "16e", 0.8688, 0.8688, 0.8688]], "relaxed_in": "r²SCAN+rVV10", "starting_structure": "a calculated one from the Alexandria database"}, "values": {"filled_shells": {"In 5s": {"electrons_per_atom": 1.1, "centre_eV": -7.05, "lower_mark_eV": -12.4, "upper_mark_eV": -3.0}, "In 5p": {"electrons_per_atom": 1.6, "centre_eV": null, "lower_mark_eV": null, "upper_mark_eV": -3.1}, "Se 4p": {"electrons_per_atom": 4.6, "centre_eV": -3.9, "lower_mark_eV": -6.7, "upper_mark_eV": -2.3}}, "states_at_the_fermi_level_per_eV_per_atom": 0.2, "mean_states_per_eV_per_atom_in_ranges_from_the_fermi_level": {"−1.5 to 0 eV": 0.048, "−0.3 to 0 eV": 0.15, "0 to 0.3 eV": 0.25, "0 to 1.5 eV": 0.4}, "shares_at_the_fermi_level_percent": {"In 5s": 39, "Se 4p": 34, "In 5p": 14, "the rest": 13}, "states_at_the_fermi_level_per_eV_per_atom_of_its_element": {"In 5s": 0.22, "In 5p": 0.076, "Se 4p": 0.12}}, "ground_state": {"method": "r²SCAN+rVV10", "program": "our DFT code", "energy_above_hull_meV_per_atom": 32, "magnetic_order": "none"}, "notes_on_the_results": {"notes": ["Part of In 5p lies far down, among the s bands, which pull its lower mark down to −14.4 eV, and can pull its centre too, which comes out at −6.91 eV, so neither is given as a value.", "Within 1.5 eV of the Fermi level the density of states, per eV and atom and averaged over about 0.1 eV, is highest (0.60) at +0.80 eV. It stays above half of that from +0.33 to +1.38 eV. Unaveraged, it is under 0.002, as in a gap or a very light band, from about −2.00 to −1.40 eV.", "The remaining notes are on the crystal's structure and ground state.", "The ground state's Fermi level lies about 1.7 eV above a gap of about 0.3 eV, with 1 electron between them for every 14 atoms."]}, "run_times": {"this_property": ["Our DFT code, r²SCAN+rVV10 single point with density of states (14 atoms, 6×6×6 k-mesh, 10×10×10 k-mesh for the density of states): 30 s on 16 vCPUs (Intel Xeon)."]}}